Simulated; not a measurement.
{"formula": "Sc3Ru2In3", "space_group": "P-62m", "property": "Mössbauer parameters", "of": {"nucleus": "99Ru"}, "method": {"name": "r²SCAN", "program": "dft", "known_error": "In our tests its isomer shifts missed 11 measured ones by 0.06 mm/s on average, of a range of 1.9."}, "notes": ["The parameters are for atoms at rest. Velocities are for the γ ray of 89.4 keV. The coupling is eQVzz, for the excited level's tabulated quadrupole moment Q of +231 mb (Stone, IAEA, INDC(NDS)-0833, 2021).", "The isomer shift is against Ru metal, from the density at the nucleus by a straight line that is fitted to the measured shifts of 11 sites. Four of those are complex ions, which we calculated in salts of our own choice. We haven't compared this nucleus's calculated couplings with measured ones.", "Spin–orbit coupling is left out, which can move the gradients at and beside In. In our tests it moved some heavy elements' by next to nothing, and Bi's in Bi₂Se₃ by over half."], "caution": "Some of these results are doubtful; see the notes after them.", "structure": {"cell": {"a": 7.422, "c": 3.303}, "sites": [["Sc", "3f", 0.4197, 0, 0], ["Ru", "2d", "1/3", "2/3", 0.5], ["In", "3g", 0.7604, 0, 0.5]], "relaxed_in": "r²SCAN", "starting_structure": "a calculated one from the Alexandria database"}, "values": {"sites": {"Ru": {"isomer_shift_mm_per_s": -0.19, "quadrupole_coupling_mm_per_s": 0.49, "Vzz_1e21_V_per_m2": 6.35, "asymmetry": 0, "Vzz_axis": "along c"}}}, "ground_state": {"method": "r²SCAN", "program": "dft", "energy_above_hull_meV_per_atom": 74, "magnetic_order": "none"}, "notes_on_the_results": {"notes": ["At Ru, a coarser mesh of k-points changes the quadrupole coupling by 0.03 mm/s.", "By Löwdin's projections, Ru's d orbitals hold 7.61 electrons, and dxy + dx²−y² − (dxz + dyz)/2 − dz² is +0.09, with z along the axis of Vzz. These counts move charge from anions to cations, so they compare only between sites with like neighbours, and to about 0.03 electron. A positive imbalance makes Vzz more positive, but uneven p orbitals, which aren't counted, often outweigh it."]}, "run_times": {"this_property": ["r²SCAN single point with electric field gradients (8 atoms, 3,025 k-points): 17 s on 16 vCPUs (AMD EPYC).", "r²SCAN single point with electric field gradients (8 atoms, 1,539 k-points): 34 s on 4 vCPUs (AMD EPYC).", "r²SCAN single point (8 atoms, 735 k-points): 24 s on 4 vCPUs (AMD EPYC).", "Together these used 8.4 vCPU-minutes."]}}